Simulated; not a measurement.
{"material": "amorphous SiO₂/largely crystalline HfO₂ with an oxide layer of 75% Li and 25% Pb", "family": "dipole layers between amorphous silica and largely crystalline hafnia", "design": {"dopant": "Li", "codopant": "Pb", "share": 25}, "added_cations_1e14_per_cm2": {"Li": 5.44, "Pb": 1.81}, "method": "Learned potentials made this structure. NEP89 quenched the two films, and PET-MAD relaxed them, and then, with every mass set to 25 u, melted the middle of the stack at 5000 K, held it at 3200 K for 4.5 ps, cooled it to 1400 K in 9 ps and then to 100 K, and relaxed it. r²SCAN at 500 eV (PAW, Γ point, dipole correction) then relaxed it for up to 12 steps, towards 0.12 eV/Å. Atoms tagged 0 stayed where the potentials put them, and those tagged 2 moved as one body. The undoped stacks' and crystalline oxides' values were calculated beforehand in the DFT code, with the same PAW files. A threshold shift is the vacuum step of a blank, which is the same stack with a layer of HfO₂, less this stack's.", "check_against_measurements": "This method missed its check: for six elements, differences between mean shifts were 0.32 V off, where 0.25 was allowed and predicting no change gives 0.44. That supports a large change's direction, and not its size. The other quantities are unchecked. No measured shift was compared for Li. No measured shift was compared for Pb.", "limits": "There is no silicon channel, gate metal or fixed charge, and the layer was put at the interface by hand. The potentials have no explicit long-range electrostatics. PET-MAD's energies favour large dipoles more than r²SCAN's do, so it probably exaggerates differences between layers. The slab's free faces can set its gap. The melt's height is fixed by an assumed volume for each oxide, which the added thickness mostly repeats.", "note": "This is one small glass. Its step scatters from glass to glass by 0.6 to 1.2 V, depending on the layer, so only the mean of many is a prediction. A state's shares are as the DFT code divides it among the atoms, and another division would give other shares.", "zero_of_the_shifts": "The blank only adds HfO₂ to HfO₂, which should shift nothing, yet its vacuum step lies 0.26 ± 0.05 V from that of the stack with no layer, for an unknown cause. So the zero of these shifts is unsure by about that much, and those from the blank were mostly more negative than the measured ones.", "threshold_shift_of_all_cells_V": {"mean": -0.996, "standard_error": 0.079, "cells": 126, "mean_from_the_stack_with_no_layer": -0.726}, "r2SCAN": {"vacuum_step_hafnia_less_silica_eV": -1.146, "slab_gap_eV": 3.856, "highest_filled_state_shares": {"Si": 0.04, "O": 0.93, "Hf": 0.0, "Li": 0.02, "Pb": 0.01}, "lowest_empty_state_shares": {"Si": 0.0, "O": 0.39, "Hf": 0.61, "Li": 0.0, "Pb": 0.0}, "threshold_shift_V": -0.259, "largest_force_left_eV_per_angstrom": 0.112, "dopants": {"Li": {"effective_coordination_number": 2.69, "oxygen_bond_angstrom": 1.952, "share_of_its_oxygens_on_Si": 0.62, "share_of_its_oxygens_on_Hf": 0.44}, "Pb": {"effective_coordination_number": 3.82, "oxygen_bond_angstrom": 2.377, "share_of_its_oxygens_on_Si": 0.43, "share_of_its_oxygens_on_Hf": 0.57}}, "Si_O_Si_bridges": 44, "oxygens_on_one_Si": 8, "O_O_bonds": 0}, "structure_from_the_learned_potentials": {"cell_angstrom": [10.5, 10.5, 28.0], "elements": "Si O Si O O Si Si O Si O O O O Si O Si O O O O Si O Si O O Si Si Si O O O O Si O O Si O O O Si O O O Si O Si O O O O O O O Si Si O O O O O O O Si Si Si O Si O O Si O O O Hf O O O Hf Hf O Hf O O O O O O O O O O Hf O O O Hf O O O Hf O O O O O Hf O O O Hf O Hf O Hf Hf O Hf O O O O O Hf Hf O Hf Hf O O O Hf O Hf Hf O O Hf O O O Hf O Hf Hf O Li O Li Li Li O O Pb Li Li O Pb", "tags": "0000110001101111111110100001111010101101010011010100110011100000000011001221112122121221222111111121221122212212212212111222111122122112212221111111111111111", "positions_angstrom": [[4.75, 7.036, 8.688], [2.42, 5.132, 5.943], [0.911, 1.338, 6.208], [9.968, 1.146, 5.438], [7.654, 9.048, 10.422], [7.295, 5.587, 9.407], [4.015, 5.354, 6.32], [6.361, 6.863, 8.898], [9.177, 10.267, 5.872], [10.023, 8.098, 9.558], [5.841, 0.233, 11.703], [8.077, 5.046, 8.041], [1.593, 3.2, 12.383], [4.387, 0.537, 11.051], [6.739, 4.356, 10.199], [3.473, 7.631, 13.827], [2.943, 4.196, 10.352], [0.365, 4.346, 10.342], [4.552, 0.799, 9.467], [1.952, 8.672, 9.83], [1.677, 4.695, 9.444], [4.184, 5.686, 7.929], [3.073, 8.294, 10.934], [8.884, 2.545, 8.153], [4.571, 6.675, 5.532], [6.017, 2.934, 6.295], [1.333, 4.062, 6.536], [7.272, 0.006, 10.977], [2.6, 7.677, 12.387], [5.558, 4.286, 14.874], [3.546, 9.748, 11.401], [9.097, 10.41, 7.512], [0.17, 3.894, 11.908], [2.568, 8.235, 5.551], [3.536, 1.765, 11.636], [8.727, 3.839, 7.18], [2.602, 7.972, 15.137], [7.135, 1.116, 9.741], [7.56, 3.459, 6.091], [8.856, 7.912, 10.654], [10.188, 4.301, 6.543], [4.117, 3.963, 12.707], [1.618, 2.688, 5.702], [0.97, 7.788, 8.904], [1.534, 6.269, 9.082], [9.873, 1.019, 11.598], [4.386, 8.223, 7.628], [0.532, 0.319, 12.401], [6.209, 0.022, 7.547], [9.861, 0.808, 9.961], [0.701, 8.116, 7.369], [10.209, 9.089, 5.351], [8.387, 0.443, 12.064], [3.068, 3.325, 11.709], [6.171, 10.5, 5.917], [0.667, 1.459, 7.807], [8.298, 6.416, 10.423], [2.899, 4.125, 15.143], [4.14, 7.352, 10.168], [5.818, 1.536, 5.456], [7.659, 10.104, 5.341], [1.819, 3.884, 8.058], [4.148, 8.184, 6.006], [5.887, 1.155, 8.657], [1.2, 8.951, 6.065], [4.926, 4.071, 5.903], [9.696, 1.158, 8.397], [5.078, 9.391, 5.416], [9.618, 2.636, 11.803], [4.13, 4.554, 14.208], [1.77, 10.483, 6.077], [5.759, 2.565, 7.866], [3.935, 6.094, 16.891], [4.321, 2.561, 22.234], [0.32, 9.565, 20.646], [6.781, 4.388, 19.016], [8.781, 4.451, 15.403], [5.47, 9.436, 18.521], [6.987, 7.811, 21.132], [10.259, 4.988, 12.972], [4.323, 6.06, 22.233], [3.178, 0.812, 22.656], [6.27, 0.788, 18.943], [5.62, 7.81, 22.604], [1.424, 5.944, 16.972], [0.323, 6.063, 20.646], [5.571, 9.564, 20.648], [6.616, 6.083, 16.934], [0.368, 4.311, 22.601], [8.097, 2.561, 20.843], [8.099, 6.062, 20.841], [2.863, 4.247, 17.197], [6.704, 7.815, 18.98], [9.595, 0.979, 18.414], [3.2, 0.649, 14.929], [5.296, 6.138, 18.513], [6.126, 8.935, 16.628], [1.666, 0.873, 18.966], [8.427, 4.312, 22.654], [0.206, 5.879, 18.555], [5.568, 2.562, 20.647], [3.179, 7.812, 22.655], [1.345, 2.627, 16.848], [1.206, 7.757, 18.887], [0.318, 2.56, 20.643], [9.572, 2.56, 22.231], [3.176, 4.312, 22.659], [3.923, 2.347, 17.332], [5.618, 4.31, 22.603], [9.575, 9.56, 22.234], [4.083, 10.156, 17.214], [9.572, 6.06, 22.231], [0.371, 0.812, 22.603], [8.012, 4.56, 17.196], [1.736, 4.312, 21.13], [2.849, 9.562, 20.844], [2.539, 0.91, 16.801], [5.571, 6.061, 20.646], [8.222, 7.918, 14.895], [9.104, 9.031, 17.664], [1.581, 4.292, 18.982], [8.429, 0.813, 22.658], [4.323, 9.562, 22.233], [6.986, 0.812, 21.132], [4.305, 4.366, 18.667], [0.145, 9.774, 18.517], [7.859, 7.843, 16.804], [9.56, 4.082, 18.419], [2.846, 2.562, 20.845], [2.85, 6.06, 20.844], [5.615, 2.679, 18.438], [5.619, 0.813, 22.605], [1.735, 0.811, 21.129], [2.544, 7.688, 17.161], [4.055, 7.877, 18.621], [8.098, 9.562, 20.85], [1.738, 7.811, 21.13], [1.472, 9.604, 16.996], [8.429, 7.809, 22.658], [0.37, 7.813, 22.602], [6.985, 4.311, 21.13], [6.893, 2.862, 16.899], [4.938, 10.034, 15.236], [0.267, 2.482, 18.564], [4.16, 6.181, 13.972], [0.412, 8.918, 12.628], [4.716, 8.667, 13.812], [7.862, 2.976, 10.172], [5.397, 6.088, 15.57], [2.117, 0.985, 13.262], [9.365, 8.006, 12.174], [9.089, 6.377, 17.568], [7.162, 2.717, 14.545], [7.829, 9.644, 14.084], [0.082, 4.576, 14.83], [6.487, 0.462, 14.68], [8.26, 6.219, 13.343]]}, "structure_after_r2SCAN": {"cell_angstrom": [10.5, 10.5, 28.0], "elements": "Si O Si O O Si Si O Si O O O O Si O Si O O O O Si O Si O O Si Si Si O O O O Si O O Si O O O Si O O O Si O Si O O O O O O O Si Si O O O O O O O Si Si Si O Si O O Si O O O Hf O O O Hf Hf O Hf O O O O O O O O O O Hf O O O Hf O O O Hf O O O O O Hf O O O Hf O Hf O Hf Hf O Hf O O O O O Hf Hf O Hf Hf O O O Hf O Hf Hf O O Hf O O O Hf O Hf Hf O Li O Li Li Li O O Pb Li Li O Pb", "tags": "0000110001101111111110100001111010101101010011010100110011100000000011001221112122121221222111111121221122212212212212111222111122122112212221111111111111111", "positions_angstrom": [[4.75, 7.036, 8.688], [2.42, 5.132, 5.943], [0.911, 1.338, 6.208], [9.968, 1.146, 5.438], [7.701, 9.012, 10.41], [7.291, 5.583, 9.409], [4.015, 5.354, 6.32], [6.361, 6.863, 8.898], [9.177, 10.267, 5.872], [10.021, 8.054, 9.533], [5.827, 0.09, 11.637], [8.077, 5.046, 8.041], [1.591, 3.1, 12.271], [4.407, 0.602, 11.041], [6.712, 4.348, 10.181], [3.283, 7.96, 13.757], [2.961, 4.233, 10.317], [0.362, 4.345, 10.316], [4.541, 0.84, 9.452], [1.949, 8.76, 9.709], [1.678, 4.708, 9.434], [4.184, 5.686, 7.929], [3.03, 8.432, 10.854], [8.884, 2.545, 8.153], [4.571, 6.675, 5.532], [6.017, 2.934, 6.295], [1.333, 4.062, 6.536], [7.275, -0.039, 10.934], [2.467, 7.873, 12.294], [5.169, 4.571, 15.003], [3.407, 9.919, 11.322], [9.097, 10.41, 7.512], [0.164, 3.872, 11.877], [2.568, 8.235, 5.551], [3.784, 1.935, 11.683], [8.727, 3.839, 7.18], [2.3, 8.323, 14.977], [7.135, 1.103, 9.734], [7.56, 3.459, 6.091], [8.893, 7.874, 10.655], [10.188, 4.301, 6.543], [3.948, 4.251, 12.724], [1.618, 2.688, 5.702], [0.97, 7.788, 8.904], [1.56, 6.287, 9.096], [9.829, 1.022, 11.59], [4.386, 8.223, 7.628], [0.483, 0.346, 12.411], [6.209, 0.022, 7.547], [9.834, 0.786, 9.958], [0.701, 8.116, 7.369], [10.209, 9.089, 5.351], [8.34, 0.444, 12.059], [3.092, 3.408, 11.695], [6.171, 10.5, 5.917], [0.667, 1.459, 7.807], [8.297, 6.391, 10.436], [2.501, 4.633, 15.018], [4.129, 7.46, 10.153], [5.818, 1.536, 5.456], [7.659, 10.104, 5.341], [1.819, 3.884, 8.058], [4.148, 8.184, 6.006], [5.887, 1.155, 8.657], [1.2, 8.951, 6.065], [4.926, 4.071, 5.903], [9.696, 1.158, 8.397], [5.078, 9.391, 5.416], [9.578, 2.64, 11.758], [3.839, 4.922, 14.184], [1.77, 10.483, 6.077], [5.759, 2.565, 7.866], [3.72, 6.576, 16.763], [4.094, 3.063, 22.092], [0.094, 10.067, 20.504], [6.574, 4.891, 18.875], [8.698, 4.946, 15.331], [5.28, 9.94, 18.38], [6.76, 8.313, 20.989], [10.281, 4.955, 12.952], [4.096, 6.562, 22.091], [2.951, 1.314, 22.514], [6.065, 1.295, 18.813], [5.393, 8.312, 22.462], [1.203, 6.428, 16.863], [0.096, 6.565, 20.504], [5.344, 10.066, 20.505], [6.418, 6.557, 16.778], [0.141, 4.813, 22.458], [7.87, 3.063, 20.7], [7.872, 6.564, 20.698], [2.645, 4.74, 17.102], [6.499, 8.311, 18.838], [9.381, 1.448, 18.276], [3.017, 1.098, 14.804], [5.1, 6.641, 18.364], [5.97, 9.459, 16.494], [1.452, 1.37, 18.822], [8.2, 4.813, 22.512], [-0.015, 6.367, 18.429], [5.341, 3.064, 20.505], [2.952, 8.314, 22.513], [1.11, 3.102, 16.7], [0.997, 8.252, 18.753], [0.091, 3.062, 20.501], [9.345, 3.062, 22.088], [2.949, 4.814, 22.516], [3.711, 2.854, 17.207], [5.391, 4.812, 22.461], [9.348, 10.062, 22.092], [3.916, 10.687, 17.084], [9.345, 6.562, 22.089], [0.144, 1.314, 22.461], [7.833, 5.047, 17.086], [1.509, 4.814, 20.988], [2.622, 10.064, 20.702], [2.35, 1.406, 16.656], [5.344, 6.563, 20.504], [8.015, 8.296, 14.733], [8.976, 9.518, 17.397], [1.379, 4.773, 18.844], [8.202, 1.315, 22.516], [4.096, 10.064, 22.09], [6.759, 1.313, 20.99], [4.107, 4.869, 18.542], [-0.049, 10.256, 18.359], [7.669, 8.318, 16.634], [9.359, 4.567, 18.318], [2.619, 3.064, 20.703], [2.623, 6.562, 20.702], [5.415, 3.18, 18.299], [5.392, 1.315, 22.463], [1.508, 1.313, 20.986], [2.316, 8.159, 17.029], [3.856, 8.388, 18.452], [7.871, 10.064, 20.708], [1.51, 8.313, 20.987], [1.313, 10.089, 16.86], [8.202, 8.311, 22.515], [0.143, 8.315, 22.46], [6.758, 4.813, 20.987], [6.754, 3.313, 16.799], [4.744, 10.488, 15.119], [0.045, 2.951, 18.422], [4.025, 6.534, 13.905], [0.441, 8.957, 12.736], [4.482, 9.045, 13.782], [7.87, 2.988, 10.202], [5.197, 6.467, 15.45], [1.973, 1.214, 13.162], [9.466, 7.99, 12.144], [8.846, 6.876, 17.516], [6.871, 3.152, 14.479], [7.637, 10.058, 13.939], [0.128, 4.688, 14.825], [6.255, 0.937, 14.491], [8.271, 6.367, 13.381]]}, "run_times": ["melt and quench of 2 cells with the learned potential PET-MAD, 64 runs (157 atoms): 3,296 to 5,521 s each on 4 vCPUs (AMD EPYC, Intel Xeon).", "r²SCAN relaxation, 126 runs (157 atoms): 100 to 691 s each on 16 vCPUs (AMD EPYC, Intel Xeon).", "HSE06 single point, 4 runs (157 atoms): 333 to 671 s each on 16 vCPUs (AMD EPYC, Intel Xeon)."]}